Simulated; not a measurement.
{"formula": "Sr5Bi3N", "space_group": "I4/mcm", "property": "spin–orbit splittings at the band edges", "method": {"name": "r²SCAN with spin–orbit coupling", "program": "dft", "known_error": "In our tests on 11 semiconductors with no atom heavier than tellurium, r²SCAN's split-off energies were typically 5% under the measured ones (in Carrier and Wei, arXiv:cond-mat/0403409), while its gaps are usually too narrow, and its spin splittings have had only one test against measurement (Sakano et al., arXiv:1205.3005)."}, "notes": ["The bands, and so the gap, were made self-consistent with spin–orbit coupling, with no atom moved.", "The crystal has an inversion, which with time reversal keeps every level twofold, so no band's spins are split.", "Coordinates of k are in the reciprocal axes of the conventional cell."], "caution": "The crystal's structure or ground state is in some doubt; see the notes after the results.", "values": {"r²SCAN_gap_without_the_coupling_eV": 0.78, "r²SCAN_gap_with_the_coupling_eV": 0.68, "valence_top_at": "zone-boundary point k = (0.5, 0.5, 0)", "conduction_bottom_at": "near k = (0.41, 0.03, 0)", "valence_spin_splitting_meV": 0, "valence_spin_splitting_coefficient_α_eV_Å": 0, "conduction_spin_splitting_meV": 0, "conduction_spin_splitting_coefficient_α_eV_Å": 0}, "structure": {"cell": {"a": 8.585, "c": 16.332}, "sites": [["Sr", "4c", 0, 0, 0], ["Sr", "16l", 0.1518, 0.6518, 0.1611], ["Bi", "4a", 0, 0, 0.25], ["Bi", "8h", 0.3727, 0.8727, 0], ["N", "4b", 0, 0.5, 0.25]], "relaxed_in": "r²SCAN+rVV10", "starting_structure": "a calculated one from the Alexandria database"}, "ground_state": {"method": "r²SCAN+rVV10", "program": "dft", "energy_above_hull_meV_per_atom": 42, "magnetic_order": "none"}, "notes_on_the_results": {"notes": ["Without the coupling, neither edge is a threefold level that lies clear of the other bands, so no split-off energy is given.", "The remaining notes are on the crystal's structure and ground state.", "Spin–orbit coupling narrows the gap in r²SCAN+rVV10 little, if at all. In our tests on such compounds of Pb, Bi or Po, that gap was typically 20 to 30% narrower than HSE06's, which may itself be too wide."]}, "run_times": {"this_property": ["r²SCAN single point, 2 runs (18 atoms): 7 s (16 k-points) and 17 s (75 k-points) on 4 vCPUs (AMD EPYC).", "r²SCAN single point with band energies (18 atoms, 36 k-points, bands at 39 k-points): 13 s on 16 vCPUs (AMD EPYC).", "r²SCAN single point with band energies, 2 runs (18 atoms, 36 k-points): 20 s (bands at 10 k-points) and 21 s (bands at 11 k-points) on 4 vCPUs (AMD EPYC).", "r²SCAN+SOC single point with band energies (18 atoms, 32 k-points, with a search for the band edges over many further k-points): 37 s on 16 vCPUs (AMD EPYC).", "Together these used 18 vCPU-minutes."]}}